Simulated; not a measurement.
{"formula": "Ba3Pd2Sb3", "space_group": "Cmcm", "property": "Bader charges", "method": {"name": "r²SCAN+rVV10, with Bader's analysis of the density", "program": "our DFT code", "known_error": "In our tests on over 100 crystals, our DFT code's and VASP's mean charges of an element differed by 0.01 e in the median, and by about 0.3 e at most, in perchlorates, where our DFT code's match a calculation with all the electrons."}, "notes": ["Sites are numbered by element in the order of the structure's list, and are given only where an element's atoms differ by 0.05 e or more.", "A Bader charge is not an oxidation state: in a salt it's usually smaller, and in an alloy it also counts how the atoms share the space.", "Our own script averages the atoms' charges, and gives any maximum of the density on a bond between two like atoms of a non-metal or metalloid to those atoms.", "Electrons between the atoms, as in an electride, count as an atom's unless the density has a maximum there.", "The values leave out spin–orbit coupling."], "caution": "The crystal's structure or ground state is in some doubt; see the notes after the results.", "values": {"mean_charges_e": {"Ba": 1.23, "Pd": -0.74, "Sb": -0.74}, "charges_of_unlike_sites_e": {"Sb1": -1.23, "Sb2": -0.49}, "mean_basin_volumes_Å3": {"Ba": 28.9, "Pd": 25.1, "Sb": 35.5}}, "structure": {"cell": {"a": 4.717, "b": 12.525, "c": 16.478}, "sites": [["Ba", "4c", 0, 0.1416, 0.25], ["Ba", "8f", 0, 0.4276, 0.1043], ["Pd", "8f", 0, 0.2758, 0.5978], ["Sb", "4c", 0, 0.8385, 0.25], ["Sb", "8f", 0, 0.1526, 0.0408]], "relaxed_in": "r²SCAN+rVV10", "starting_structure": "a calculated one from the Alexandria database"}, "ground_state": {"method": "r²SCAN+rVV10", "program": "our DFT code", "energy_above_hull_meV_per_atom": 69, "magnetic_order": "none"}, "notes_on_the_results": {"notes": ["The remaining notes are on the crystal's structure and ground state.", "Another structure of this formula, one from Alexandria in space group Cmcm too but with its atoms arranged differently, lies 49 meV per atom below the crystal."]}, "run_times": {"this_property": ["Our DFT code, r²SCAN+rVV10 single point with Bader charges (16 atoms, 192 k-points): 32 s on 16 vCPUs (Intel Xeon)."]}}